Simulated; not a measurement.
{"formula": "Pb2CdO2Cl2", "space_group": "C2/m", "property": "electronic permittivity and Born charges", "method": {"name": "HSE06 perturbation theory, with the ions held, on the structure from r²SCAN+rVV10", "program": "dft", "known_error": "In our tests of HSE06 on 19 crystals without moments, the electronic permittivity was typically 2% from the measured one, and at worst 35% too low."}, "notes": ["The indices and the reflectance, at normal incidence, hold well below the gap and above the vibrations, and the polarisability is by Clausius and Mossotti's relation. A single permittivity is a mean over directions, and the single index and the reflectance follow from the mean electronic permittivity. The principal indices are listed lowest first, and the birefringence is their spread.", "Tensors have x along a and y in the plane of a and b, and a Born tensor is that of the atom at its site's listed position, with a row for each direction of the field.", "The structure's stability wasn't tested in HSE06.", "The values leave out spin–orbit coupling.", "The remaining notes are on the crystal's structure and ground state.", "The gap in r²SCAN+rVV10 is typically 20 to 30% too narrow, by our tests.", "With spin–orbit coupling a gap in r²SCAN+rVV10 is usually too narrow, so it needn't be nearer the real one than the gap without."], "values": {"electronic_permittivity": 4.34, "refractive_index": 2.08, "principal_refractive_indices": [2.044, 2.064, 2.138], "birefringence": 0.093, "reflectance_below_the_gap": 0.123, "electronic_polarisability_Å3_per_formula_unit": 18.8, "electronic_permittivity_tensor": [[4.22, 0, -0.04], [0, 4.57, 0], [-0.04, 0, 4.22]], "born_charges_e": [{"site": "Pb", "mean": 2.88, "tensor": [[2.33, 0, -0.21], [0, 3.46, 0], [-0.27, 0, 2.86]]}, {"site": "Cd", "mean": 2.44, "tensor": [[2.87, 0, -0.05], [0, 2.38, 0], [-0.03, 0, 2.08]]}, {"site": "O", "mean": -2.47, "tensor": [[-2.05, 0, 0.03], [0, -3.02, 0], [0.12, 0, -2.34]]}, {"site": "Cl", "mean": -1.63, "tensor": [[-1.71, 0, 0.2], [0, -1.62, 0], [0.16, 0, -1.55]]}]}, "structure": {"cell": {"a": 12.288, "b": 3.807, "c": 7.677, "beta": 123.52}, "sites": [["Pb", "4i", 0.183, 0, 0.7587], ["Cd", "2a", 0, 0, 0], ["O", "4i", 0.1947, 0, 0.0688], ["Cl", "4i", 0.432, 0, 0.7014]], "relaxed_in": "r²SCAN+rVV10", "starting_structure": "a calculated one from the Materials Project"}, "ground_state": {"method": "r²SCAN+rVV10", "program": "dft", "energy_above_hull_meV_per_atom": 0, "magnetic_order": "none"}, "notes_on_the_results": {"notes": ["Light that passes straight through the layers has indices of 2.055 and 2.138, which differ by 0.083."]}, "run_times": {"this_property": ["HSE06 single point (7 atoms, 36 k-points): 8 s on 16 vCPUs (AMD EPYC).", "HSE06 DFPT permittivity and Born charges with their ground state (7 atoms, 36 k-points, further k-points of its own for the field's response): 58 s on 16 vCPUs (AMD EPYC).", "Together these used 18 vCPU-minutes."]}}